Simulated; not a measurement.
{"formula": "Ni2S", "space_group": "C2/c", "property": "plasma frequency and Fermi velocity", "method": {"name": "r²SCAN", "program": "The DFT code and BoltzTraP2 26.3.1", "known_error": "In our tests on 28 metals, its plasma frequencies missed the measured ones by 13% in the median and were mostly too high, most of all in the magnets Fe and FeSn, at 1.7 and 2.6 times the measured."}, "notes": ["BoltzTraP2 interpolated the bands from 753 irreducible k-points. The sums over the Fermi surface are at 300 K, without spin–orbit coupling. The plasma frequency is Drude's, unscreened. All electrons are taken to have one mean free path λ, which isn't calculated. Correlations that make electrons heavier are left out."], "caution": "The crystal's structure or ground state is in some doubt; see the notes after the results.", "values": {"plasma_frequency_eV": 3.84, "rms_fermi_velocity_1e5_m_per_s": 3.37, "resistivity_times_mean_free_path_1e-16_ohm_m2": 11.8, "lowest_plasma_frequency_eV": 3.36, "highest_plasma_frequency_eV": 4.16, "resistivity_times_mean_free_path_along_best_axis_1e-16_ohm_m2": 9.87, "resistivity_times_mean_free_path_along_worst_axis_1e-16_ohm_m2": 15.9}, "structure": {"cell": {"a": 6.931, "b": 4.003, "c": 5.861, "beta": 112.05}, "sites": [["Ni", "8f", 0.1949, 0.0131, 0.0998], ["S", "4e", 0, 0.7355, 0.25]], "relaxed_in": "r²SCAN", "starting_structure": "a calculated one from the Alexandria database"}, "ground_state": {"method": "r²SCAN", "program": "dft", "energy_above_hull_meV_per_atom": 79, "magnetic_order": "none"}, "notes_on_the_results": {"notes": ["The plasma frequency is 4.16 eV at 16° from c, 3.97 along b and 3.36 at 16° from the normal to the bc plane, with a root mean square of 3.84. On their own k-mesh, these sums have 0.62 states per eV and atom at the Fermi level.", "The resistivity times λ is 9.87 × 10⁻¹⁶ Ω m² at 15° from c, 11.2 along b and 15.9 at 15° from the normal to the bc plane, with a harmonic mean of 11.8.", "The remaining notes are on the crystal's structure and ground state.", "Another structure of this formula, one from Alexandria in space group Cmc2_1, lies 8 meV per atom below the crystal."]}, "run_times": {"this_property": ["r²SCAN single point with band energies (6 atoms, 600 k-points, bands at 277 k-points): 16 s on 4 vCPUs (AMD EPYC).", "r²SCAN single point with band energies, 2 runs (6 atoms, 600 k-points): 5 s (bands at 320 k-points) and 11 s (bands at 753 k-points) on 16 vCPUs (AMD EPYC).", "BoltzTraP2, band interpolation and Boltzmann transport, 2 runs (6 atoms, 4 bands): 4 s (277 irreducible k-points) and 6 s (753 irreducible k-points) on 4 vCPUs (AMD EPYC).", "Together these used 6.0 vCPU-minutes."]}}